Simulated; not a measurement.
{"defect": "interstitial F", "place": "2.5 Å from the electrode's outer plane at interface 1", "stack": "amorphous HfO₂ between TiN(001) electrodes with 5.2 more O per nm²", "series": ["Interstitial F, in a stack of amorphous HfO₂ between TiN(001) electrodes with 5.2 more O per nm², by its depth", "Interstitials at interface 1, in a stack of amorphous HfO₂ between TiN(001) electrodes with 5.2 more O per nm², by the element", "Interstitial F at the interface, for amorphous HfO₂ between electrodes, by the electrode"], "model": "The clean cell has 301 atoms and an area of 116 Å², with sides of 10.8 and 10.8 Å. It repeats the electrode and the oxide with no vacuum, so it's a shorted capacitor with two interfaces, whose outer planes of metal are 20.0 Å apart. The electrode is 5 atomic planes of rock-salt TiN(001). It has r²SCAN's lattice. The oxide has 6 O atoms beyond its formula for each interface. So thin a glass lies partly in layers along the electrodes. In r²SCAN this glass's bands lie about 0.3 eV higher in its middle than near its faces, which a charged defect feels, and which the given edges average out. The learned potential PET-MAD melted the oxide and cooled it over 19 ps to its bulk's density, with springs that kept the electrode whole and the layers from mixing. r²SCAN took the lowest of 3 such stacks, tried 14 local disturbances on it (none of the last round lowered it by over 0.06 eV), and relaxed its atoms and period. It is one model, and a real interface has many structures. A barrier comes from a straight line through the oxide's inner potentials, extended towards the metal, though in a glass they can bend. ", "method": "Plane-wave PAW DFT, with waves that fade out about a cutoff of 510 eV and end at 561, a shifted 2×2×1 k-mesh and 0.2 eV of Gaussian smearing, extrapolated to none. The meta-GGA r²SCAN relaxed all the atoms. The screened hybrid HSE06, the meta-GGA LAK and the GGA PBEsol are single points on its structures. Each functional's last run had a search for lower electronic states, and a free spin unless a note says otherwise. A hybrid gives the oxide the widest gap of these, and is the least suited to the metal. The learned potential PET-MAD tried it in 14 voids of this region, and relaxed 28 more starts around the best. r²SCAN relaxed 5 of the resulting forms. Before r²SCAN's lowest form was chosen, another learned potential relaxed 64 distortions of the best so far, and r²SCAN relaxed 3 of the new forms that it gave. The lattice is the clean stack's. Every formation energy includes r²SCAN's step to a 4×4×1 mesh, which is −0.04 eV. The oxide's band edges are its bulk's in the same functional, lined up by the potential at its inner atoms. A glass's lie in the tails of its bands. The cell is neutral, so any charge on the defect comes from the electrodes, whose Fermi level sets it. Every value is for this cell's 8.6 × 10¹³ defects per cm², with no correction to a lone defect. Inside the oxide that density favours smaller charges, lowers a positive defect's levels and raises a negative one's. No value has vibrations or temperature.", "known_errors": "Against 10 measured barriers for electrons, in stacks with stoichiometric interfaces, HSE06 was 1.34 eV off on average (42% of their size), mostly too low. That failed our check, as it did no better between like cases than predicting no change. Against 8 measured barriers for electrons, in stacks with oxidised interfaces, HSE06 was 0.80 eV off on average (25% of their size), mostly too low. That failed our check, as it did no better between like cases than predicting no change. A defect's shift of the barrier had the measured sign in 9 of 9 cases in HSE06, as a median over sites, though 7 of those medians were under 0.1 eV. No formation energy or size of a shift was checked. Where this model's barriers differ from a real gate's, a defect inside the oxide can take another charge there, and its energy differs by about its charge times that. In r²SCAN, doubling the cell's area (at one k-point) lowered the formation energies of charged defects inside the oxide by 0.07 to 0.21 eV in HfO₂ (four cases, averaging 3.5% of their mean size) and by 0.4 to 0.5 eV in SiO₂ (three, 23%). It moved two in amorphous Al₂O₃ by −0.1 and +0.7 eV, the second of which had rebuilt the small cell's glass, and two at an interface by up to 0.06 eV. A harder search, from other random starts, agreed within 0.02 eV in 22 of 23 sampled cases, and lowered one O vacancy in a glass by 1.4 eV (23%). Both used only PET-MAD. Further starts from another learned potential lowered 5 of 50 cases by over 0.1 eV, by a median of 0.4 eV (19%) and up to 4.8, and the method says whether this case had those. No search annealed, so a lower form can still be missed, above all in a glass.", "notes": ["In r²SCAN the bonding also changed over 5 Å from the defect (O152–Hf256, Hf159–O175, O183–Hf273 and O152–Hf218), which is particular to this model, and the bands' shifts include that dipole."], "conventions": "A formation energy exchanges atoms with F₂ molecules. Edges and peaks count from the Fermi level, and the near atoms' places from the defect, with z rising through the oxide from interface 1 to 2. The barrier runs from the Fermi level to the oxide's conduction edge. The bands' shift fades towards a far electrode because the two are shorted. The barrier's shift follows that of the bands back to the nearer interface, and a positive one raises the electrode's effective work function. A peak is one in the density of Kohn–Sham states on the oxide's atoms near the defect, between −5 and +2.8 eV, and isn't a charge transition level. An orbital of both spins that lay wholly on those atoms would count as two states.", "formation_energy_eV": {"HSE06": -2.37, "LAK": -2.76, "r²SCAN": -2.68, "PBEsol": -2.37}, "shift_of_that_barrier_eV": {"HSE06": 0.02, "LAK": 0.03, "r²SCAN": 0.03, "PBEsol": 0.03}, "agreement_of_the_functionals": {"formation_energy": "the same sign in all, with a spread of 0.39 eV, or 15% of its mean size", "shift_of_the_barrier": "within 0.02 eV of zero in some, with a spread of 0.01 eV"}, "relaxed_structure": {"r²SCAN": {"bonds_angstrom": {"F302": {"Hf201": 2.08}}, "new_bonds_between_host_atoms_angstrom": {"Ti124–O192": 2.08, "O152–Hf256": 2.52, "Hf159–O175": 2.68, "O183–Hf273": 2.52}, "broken_bonds_angstrom": {"O152–Hf218": 3.18, "Hf164–O192": 4.32}, "largest_move_of_a_host_atom_angstrom": {"within 5 Å": 1.65, "beyond": 0.45}, "near_atoms_angstrom": {"F302": [0.0, 0.0, 0.0], "Hf164": [-1.86, -0.66, 0.59], "Hf201": [1.88, 0.53, 0.73], "O192": [1.47, 1.57, -1.0], "O295": [-1.12, -2.05, -0.75], "O212": [-1.66, 0.81, 1.93], "Ti128": [0.68, 0.86, -2.51], "O142": [0.91, 0.24, 2.62], "O233": [-0.72, -2.11, 1.69], "N127": [-1.34, 0.48, -2.57], "O216": [1.22, 2.42, 1.37], "N108": [1.14, -1.16, -2.64], "O135": [2.17, -1.56, 1.66], "Ti119": [-0.93, -1.65, -2.54], "O230": [3.28, -0.66, -0.6], "O220": [-3.44, -0.14, -0.64], "O287": [-1.9, 2.97, -0.4]}}}, "other_minima_without_the_electronic_search": {"r²SCAN": [{"eV_higher": 0.14, "bonded_to": "one Hf and one Ti"}, {"eV_higher": 0.23, "bonded_to": "two Hf"}, {"eV_higher": 1.17, "bonded_to": "two Hf and one Ti"}, {"eV_higher": 1.46, "bonded_to": "two Hf and one Ti"}]}, "electrons": {"HSE06": {"those_edges_as_the_layer_of_defects_shifts_them_eV": {"valence": -2.76, "conduction": 2.8}, "peaks_that_it_adds_in_that_gap": "none found", "bader_electrons_gained_by_the_electrode": -0.56, "bader_charges": {"F302": -0.81}, "their_changes_from_the_clean_stack": {"Hf164": 0.01, "Hf201": 0.05}, "spin_on_the_near_atoms_muB": 0.0, "shift_of_the_oxide's_bands_eV_by_distance_from_that_interface": {"5 Å": 0.03, "8 Å": 0.03, "10 Å": 0.01, "13 Å": 0.04, "16 Å": 0.03}}, "LAK": {"those_edges_as_the_layer_of_defects_shifts_them_eV": {"valence": -2.13, "conduction": 2.46}, "peaks_that_it_adds_in_that_gap": "none found", "bader_electrons_gained_by_the_electrode": -0.55, "bader_charges": {"F302": -0.81}, "their_changes_from_the_clean_stack": {"Hf164": 0.01, "Hf201": 0.06}, "spin_on_the_near_atoms_muB": 0.0, "shift_of_the_oxide's_bands_eV_by_distance_from_that_interface": {"5 Å": 0.03, "8 Å": 0.03, "10 Å": 0.02, "13 Å": 0.04, "16 Å": 0.03}}, "r²SCAN": {"those_edges_as_the_layer_of_defects_shifts_them_eV": {"valence": -2.04, "conduction": 2.4}, "peaks_that_it_adds_in_that_gap": "none found", "bader_electrons_gained_by_the_electrode": -0.54, "bader_charges": {"F302": -0.8, "Hf164": 2.72, "Hf201": 2.72}, "their_changes_from_the_clean_stack": {"Hf164": 0.01, "Hf201": 0.06}, "spin_on_the_near_atoms_muB": 0.0, "shift_of_the_oxide's_bands_eV_by_distance_from_that_interface": {"5 Å": 0.03, "8 Å": 0.03, "10 Å": 0.02, "13 Å": 0.04, "16 Å": 0.03}}, "PBEsol": {"those_edges_as_the_layer_of_defects_shifts_them_eV": {"valence": -1.78, "conduction": 2.11}, "peaks_that_it_adds_in_that_gap": "none found", "bader_electrons_gained_by_the_electrode": -0.52, "bader_charges": {"F302": -0.77, "Hf164": 2.61, "Hf201": 2.61}, "their_changes_from_the_clean_stack": {"Hf164": 0.01, "Hf201": 0.05}, "spin_on_the_near_atoms_muB": 0.0, "shift_of_the_oxide's_bands_eV_by_distance_from_that_interface": {"5 Å": 0.03, "8 Å": 0.03, "10 Å": 0.02, "13 Å": 0.04, "16 Å": 0.03}}}, "run_times": ["survey of an interstitial's places with the learned potential PET-MAD (302 atoms): 166 s on 16 vCPUs (Intel Xeon).", "search of the defect's forms with the learned potential PET-MAD (302 atoms): 657 s on 16 vCPUs (AMD EPYC).", "relaxation with r²SCAN, 10 runs (301 to 302 atoms): 154 to 1,407 s each on 16 vCPUs (AMD EPYC, Intel Xeon).", "single point with r²SCAN, 4 runs (301 to 302 atoms): 286 to 1,486 s each on 32 vCPUs (AMD EPYC, Intel Xeon).", "relaxations with a learned potential, and not DFT (302 atoms): 12 s on one shared H100.", "single point with HSE06, 2 runs (301 to 302 atoms): 254 to 257 s each on one H200.", "single point with LAK, 2 runs (301 to 302 atoms): 704 to 1,124 s each on 32 vCPUs (AMD EPYC).", "single point with PBEsol, 2 runs (301 to 302 atoms): 631 to 1,106 s each on 32 vCPUs (AMD EPYC, Intel Xeon)."]}